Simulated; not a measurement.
{"formula": "Mo2P4O15", "space_group": "P2_1/c", "property": "band gap", "method": {"name": "HSE06, without phonons or spin–orbit coupling", "program": "dft", "known_error": "In our one test on a magnet of a 4d or 5d metal HSE06's gap was about 2 eV wider than the measured one, and in 44 magnetic insulators of 3d metals it missed by 0.7 eV on average."}, "notes": ["Excitations within a partly filled d shell can absorb light far below this gap.", "An atomic sphere holds only a third to three quarters of a 4d or 5d ion's spin.", "Coordinates of k are in the reciprocal axes of the conventional cell.", "The remaining notes are on the crystal's structure and ground state.", "The gap in r²SCAN+U may be too narrow, but a U on Mo or W can also open a gap in a crystal that is really a metal.", "r²SCAN+U can choose the wrong magnetic order, or give one to a crystal that really has none.", "A U can give moments to a compound with one d electron that really has none, as it does the metal SrVO₃, and VO₂, whose ions really pair."], "caution": "Some of these results are doubtful; see the notes after them.", "structure": {"cell": {"a": 8.351, "b": 6.698, "c": 10.941, "beta": 105.67}, "sites": [["Mo", "4e", 0.2995, 0.2434, 0.3432], ["P", "4e", 0.0831, 0.6257, 0.6214], ["P", "4e", 0.3187, 0.5533, 0.1003], ["O", "2a", 0, 0, 0], ["O", "4e", 0.0471, 0.2294, 0.8309], ["O", "4e", 0.1735, 0.714, 0.0585], ["O", "4e", 0.2054, -0.0027, 0.2147], ["O", "4e", 0.2597, 0.1004, 0.6791], ["O", "4e", 0.3304, 0.0276, 0.4747], ["O", "4e", 0.3428, 0.0627, 0.9404], ["O", "4e", 0.4734, 0.6651, 0.1737]], "relaxed_in": "r²SCAN+U (U = 2.7 eV on Mo)", "starting_structure": "a calculated one from the Alexandria database"}, "values": {"band_gap_eV": 3.38, "gap_type": "direct", "valence_top_at": "zone-boundary point k = (0, 0.5, 0)", "conduction_bottom_at": "zone-boundary point k = (0, 0.5, 0)", "least_direct_gap_eV": 3.38, "sizes_of_the_largest_moments_within_atomic_spheres_μB": {"Mo": 0.41}}, "ground_state": {"method": "r²SCAN+U", "program": "dft", "energy_above_hull_meV_per_atom": 0, "band_gap_eV": 2.96, "magnetic_order": "antiferromagnetic"}, "notes_on_the_results": {"notes": ["The conduction bands are as low at the zone-boundary point k = (0.5, 0, 0), to within 0.01 eV.", "HSE06 can hold up moments and open a false gap in a compound of a 4d or 5d metal that is really a metal, as many ruthenates and molybdates are."]}, "run_times": {"this_property": ["HSE06 single point with band energies, 2 runs (42 atoms, 12 k-points, bands at 7 k-points, spin-polarised): 2.1 to 2.3 min each on 16 vCPUs (AMD EPYC).", "PBEsol+U single point, 2 runs (42 atoms, 9 k-points, spin-polarised): 28 to 29 s each on 4 vCPUs (AMD EPYC).", "PBEsol+U search for the lowest filling of the orbitals (42 atoms, 9 k-points, spin-polarised, light settings): 92 s on 4 vCPUs (AMD EPYC).", "Together these used 81 vCPU-minutes."]}}